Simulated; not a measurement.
{"formula": "LuBiO4", "space_group": "P2/c", "property": "large polarons", "method": {"name": "r²SCAN, by Fröhlich's model and Feynman's solution of it, from the band masses, the Born charges and the vibrations at Γ", "program": "dft", "known_error": "In our tests on six simple semiconductors and halides, the electrons' coupling lay within 20% of the value that follows from measurements in five (listed by Devreese, arXiv:cond-mat/0004497) and was half of it in CuCl (whose measured phonon we took from memory), and holes, edges of d or f bands and compounds of Pb, Bi or Po weren't tested."}, "notes": ["Spin–orbit coupling is left out. Where an edge is made of the levels of Bi, other than s levels, it can change that carrier's mass severalfold, and the other values change with the mass.", "Masses are in electron masses, at the polar phonons' energy from each band edge, and α is the Fröhlich coupling. The model leaves out short-range forces, which can trap a carrier whatever its α.", "Here k is in the reciprocal vectors of the cell that is given."], "caution": "Some of these results are doubtful; see the notes after them.", "values": {"electron_frohlich_coupling": 1.51, "electron_polaron_binding_meV": 62, "electron_polaron_mass_m_e": 0.4, "hole_frohlich_coupling": null, "hole_polaron_binding_meV": null, "hole_polaron_mass_m_e": null, "mean_longitudinal_polar_phonon_meV": 40}, "structure": {"cell": {"a": 5.184, "b": 5.415, "c": 5.404, "beta": 92.38}, "sites": [["Lu", "2e", 0, 0.2413, 0.25], ["Bi", "2f", 0.5, 0.7318, 0.25], ["O", "4g", 0.2424, 0.0502, 0.5575], ["O", "4g", 0.2463, 0.4542, -0.0341]], "relaxed_in": "r²SCAN", "starting_structure": "a calculated one, made by putting other elements into a structure from the Materials Project or the Crystallography Open Database and relaxing it with the learned potential PET-OMat"}, "ground_state": {"method": "r²SCAN", "program": "dft", "energy_above_hull_meV_per_atom": 0, "magnetic_order": "none"}, "notes_on_the_results": {"notes": ["ε∞ is 6.19 and ε₀ is 47.7, and 1/ε∞ − 1/ε₀, as a mean over directions, is 0.139. The longitudinal polar modes that screen most lie between 12 and 77 meV. One mean stands for them only roughly.", "Electrons, at Γ: the conductivity mass is 0.30, and α uses ⟨√m⟩² = 0.31. Summed over the polar modes, α is 1.51, and with a mean phonon of 40 meV the length √(ħ/2mω) is 17.5 Å. The polaron is bound by 61.7 meV, and its mass is 0.40.", "Holes, at the zone-boundary point k = (0, 0.5, 0): the conductivity mass is 2.3, and α uses ⟨√m⟩² = 3.1. Summed over the polar modes, α is 4.80, and with a mean phonon of 40 meV the length √(ħ/2mω) is 5.5 Å. The polaron is bound by 208 meV, and its mass is 17. With the band's anisotropy, the coupling is taken to add to the polaron's mass as α = 6.12 would in a round band. By direction and band, the masses run from about 1.1 to 16 or more, so one mass stands for them only roughly. The polaron's mass is unsure, since at so strong a coupling it rises steeply with any error in α, and the carrier may trap itself. None of these numbers for the holes counts as a value, since in r²SCAN another valley at a point near k = (0.03, 0.1, 0.1), or a flat stretch of the band, lies within 0.05 eV of their edge, and the model leaves that out.", "With so narrow a calculated gap, ε∞ and a light band's mass can be far off, and the polarons' values with them.", "The remaining notes are on the crystal's structure and ground state.", "At its size, the gap in r²SCAN is typically 20 to 40% too narrow, by our tests, and can be under half the real one."]}, "run_times": {"this_property": ["r²SCAN DFPT Γ-point phonons, permittivity and Born charges with their ground state (12 atoms, 150 k-points, further k-points of its own for the field's response): 3.1 min on 16 vCPUs (Intel Xeon).", "r²SCAN DFPT Γ-point phonons with their ground state (12 atoms, 588 k-points): 7 s on one H100 GPU.", "r²SCAN single point with band energies, 2 runs (12 atoms, 150 k-points, bands at 105 k-points): 8 to 9 s each on 16 vCPUs (AMD EPYC).", "r²SCAN single point with band energies, 3 runs (12 atoms, 150 k-points): from 14 s (bands at 10 k-points) to 17 s (bands at 30 k-points) on 4 vCPUs (AMD EPYC), summing to 45 s.", "Together these used 58 vCPU-minutes and 7 s of an H100."]}}